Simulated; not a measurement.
{"formula": "Pd3AuBi2Sb6", "space_group": "R-3", "property": "relaxed structure and formation energy", "method": {"name": "r²SCAN", "program": "dft", "known_error": "On compounds other than oxides and halides in our tests, it missed measured formation enthalpies by 0.06 eV per atom and volumes by 1.6% on average. Its competing phases and elements may have used any of our builds. Put on one zero, their energies agreed within 0.13 meV per atom in nine of ten, but about one magnetic run in fifty ended in another state."}, "notes": ["A learned potential took the relaxation's first steps, and DFT finished it. No distortion of lower symmetry was looked for, except any that an order of spins or orbitals brings, so the crystal may be unstable against one.", "The hull is built from a list of measured and predicted phases of these elements, in the same method. Most of those were relaxed by a learned potential and then loosely by DFT, which in a few left the potential's cell as it was.", "In our tests the cohesive energies of 22 transition metals missed by 0.4 eV per atom on average, and a compound carries its elements' errors in proportion.", "Without spin–orbit coupling, which lowers free atoms of Tl, Pb, Bi and Po, the cohesive energy is too high.", "The states at the Fermi level are averaged over about 0.1 eV.", "Our list of phases has no other structure of this formula, so none was compared."], "structure": {"cell": {"a": 9.467, "c": 11.271}, "sites": [["Pd", "9d", 0.5, 0, 0.5], ["Au", "3b", 0, 0, 0.5], ["Bi", "6c", 0, 0, 0.1326], ["Sb", "18f", -0.0007, 0.2562, 0.6265]], "relaxed_in": "r²SCAN", "before_relaxation": {"source": "a calculated one, made by putting other elements into a structure from the Materials Project or the Crystallography Open Database and relaxing it with the learned potential PET-OMat", "space_group": "R-3", "cell": {"a": 9.548, "c": 11.342}, "sites": [["Pd", "9d", 0.5, 0, 0.5], ["Au", "3b", 0, 0, 0.5], ["Bi", "6c", 0, 0, 0.1341], ["Sb", "18f", 0.0005, 0.257, 0.6265]]}}, "values": {"formation_energy_eV_per_atom": -0.235, "energy_above_hull_meV_per_atom": 25, "cohesive_energy_eV_per_atom": 3.2, "band_gap_eV": 0.0, "states_at_fermi_level_per_eV_per_atom": 0.33, "unenhanced_sommerfeld_coefficient_mJ_per_K2_per_mol_of_atoms": 0.79, "density_g_per_cm3": 9.48, "volume_Å3_per_atom": 24.3, "magnetic_order": "none", "formation_energy_with_spin_orbit_eV_per_atom": -0.23, "band_gap_with_spin_orbit_eV": 0.0, "states_at_fermi_level_with_spin_orbit_per_eV_per_atom": 0.35, "dimensions_of_bonding": 3, "is_polar": false, "nearest_neighbours_Å": {"Pd–Sb": 2.71, "Pd–Bi": 2.76, "Au–Sb": 2.82}, "neighbours": {"Pd": "4 Sb at 2.71 Å and 2 Bi at 2.76 Å", "Au": "6 Sb at 2.82 Å [octahedron, angles 83 to 97°]", "Bi": "3 Pd at 2.76 Å and 1 Bi at 2.99 Å", "Sb": "2 Pd at 2.71 Å, 1 Au at 2.82 Å and 1 Sb at 2.87 Å"}, "shortest_distances_of_other_pairs_Å": {"Bi–Sb": 3.64}, "lowest_mixture_of_other_formulas": [{"formula": "PdSb2", "space_group": "Pa-3", "share_of_atoms": 0.75, "formation_energy_eV_per_atom": -0.344, "structure_is_from": "the Materials Project"}, {"formula": "AuBi", "space_group": "P6_3/mmc", "share_of_atoms": 0.167, "formation_energy_eV_per_atom": -0.012, "structure_is_from": "Alexandria"}, {"formula": "Bi", "share_of_atoms": 0.083}], "energy_above_that_mixture_meV_per_atom": 25}, "notes_on_the_results": {"notes": ["The values with spin–orbit coupling rest on a further run, with no atom moved. All the others leave it out. The coupling's change in the states at the Fermi level is only rough, above all near a band's edge, since its tetrahedra aren't corrected for the bands' curvature.", "The formation energy is relative to fcc Pd (ferromagnetic in r²SCAN, unlike the real metal; the moments lower that metal by about 10 meV per Pd atom), fcc Au, rhombohedral Bi and rhombohedral Sb.", "No lower state came from starting with parallel or opposed spins."]}, "run_times": {"relaxation_and_ground_state": ["The learned potential PET-MAD, first guess at the structure, which DFT may not use (12 atoms): 12 s on 4 vCPUs (AMD EPYC).", "r²SCAN single point, 3 runs (12 atoms): from 11 s (112 k-points, light settings) to 15 s (128 k-points, light settings) on 4 vCPUs (AMD EPYC), summing to 39 s.", "r²SCAN single point, 7 runs: from 8 s (12 atoms, 112 k-points, spin-polarised, light settings) to 41 s (24 atoms, 4×4×4 k-mesh, spin-polarised, light settings) on 16 vCPUs (AMD EPYC), summing to 1.9 min.", "r²SCAN relaxation (12 atoms, 128 k-points, 6 steps): 17 s on 16 vCPUs (AMD EPYC).", "r²SCAN single point with band energies (12 atoms, 196 k-points, bands at 136 k-points): 19 s on 16 vCPUs (AMD EPYC).", "r²SCAN single point with density of states (12 atoms, 81 k-points, 648-point k-mesh for the density of states): 13 s on 16 vCPUs (AMD EPYC).", "r²SCAN+SOC single point with density of states (12 atoms, 81 k-points, 648-point k-mesh for the density of states): 42 s on 16 vCPUs (AMD EPYC).", "Together these used 59 vCPU-minutes."]}}